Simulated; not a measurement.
{"formula": "CrCuAl2", "space_group": "P4/mmm", "property": "magnetic ground state among collinear orders", "method": {"name": "r²SCAN", "program": "dft", "known_error": "On metals of V to Ni other than oxides and halides in our tests, it told rightly whether a magnet has a net moment or is an antiferromagnet in 82 of 96, made strong magnets' net moments 14% too large on average, and gave moments to 13 of 22 that have no magnetic order. Its competing phases and elements may have used any of our builds. Put on one zero, their energies agreed within 0.13 meV per atom in nine of ten, but about one magnetic run in fifty ended in another state."}, "notes": ["The moments are spins alone, and a site's is that within a sphere whose radius is about 0.4 of its atom's shortest bond.", "r²SCAN puts the magnetic metals Cr, Fe and Co too low in energy beside many of their compounds, so one that has been made can seem unstable, most of all where that element is among its competing phases.", "Plain r²SCAN's moments in the antiferromagnetic metals that we tested were about right where the measured ones are large, but 1 to 2 μB too high where those are about 2 μB or less. Plain r²SCAN also gives moments, small or large, to many metals that have no magnetic order."], "caution": "Some of these results are doubtful; see the notes after them.", "structure": {"cell": {"a": 4.059, "c": 3.295}, "sites": [["Cr", "1a", 0, 0, 0], ["Cu", "1c", 0.5, 0.5, 0], ["Al", "2e", 0, 0.5, 0.5]], "relaxed_in": "r²SCAN", "starting_structure": "a calculated one from the Alexandria database"}, "values": {"magnetic_order": "antiferromagnetic", "kind_of_order_is_decided_in_this_method": true, "net_moment_μB_per_formula_unit": 0.0, "site_moments_μB": {"Cr": [2.79, -2.79]}, "list_of_orders": [{"order": "the ground state's order (spins opposed in all of the Cr–Cr pairs at 3.18 Å and none at 4.11 Å)", "energy_meV_per_magnetic_atom": -29}, {"order": "spins opposed in half of the Cr–Cr pairs at 3.18 Å and none at 4.11 Å", "energy_meV_per_magnetic_atom": -9.7}, {"order": "parallel spins", "energy_meV_per_magnetic_atom": 0}, {"order": "spins opposed in half of the Cr–Cr pairs at 3.18 Å and half at 4.11 Å", "energy_meV_per_magnetic_atom": 154}]}, "ground_state": {"method": "r²SCAN", "program": "dft", "energy_above_hull_meV_per_atom": 55}, "notes_on_the_results": {"notes": ["By their coarse meshes of k-points, the list's energies can be several meV off.", "Spins are opposed in all of the Cr–Cr pairs at 3.29 Å and in none at 4.06 Å. The spins form alternating (001) layers, 3.3 Å apart.", "This is the lowest state found from ten collinear starts. The list's distances and energies, per Cr, are from rougher runs with fewer k-points, on the structure relaxed from parallel spins. With the two compared states relaxed and with the full k-points, this state lies 44 meV per Cr below parallel spins. The list leaves out further states, from +170 up."]}}